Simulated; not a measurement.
{"formula": "EuAl2Cl8", "space_group": "P2/c", "property": "dielectric response", "method": {"name": "r²SCAN+rVV10 finite displacements for the vibrations and the Born charges, by forces and Berry phases, and HSE06 perturbation theory for the electronic permittivity, at 0 K, in its magnetic order", "program": "dft", "known_error": "In our tests of this method on magnetic insulators in which HSE06 gave a value, most of them with a U, the electronic permittivity was typically 5% from the measured one (12 crystals, whose mean errors reached 10%), and the static one typically 7% (15, many measured at room temperature, whose mean errors reached 21%), but no tested crystal was made of layers or chains."}, "notes": ["Perturbation theory here doesn't take r²SCAN with spin, so the electronic permittivity is HSE06's, on the same structure. In our tests HSE06's electronic permittivity was 5% below the measured one in MnO, but 20 and 51% above it in two compounds of Eu.", "The indices and the reflectance, at normal incidence, hold well below the gap and above the vibrations, and the polarisability is by Clausius and Mossotti's relation. A single permittivity is a mean over directions, and the single index and the reflectance follow from the mean electronic permittivity. The principal indices are listed lowest first, and the birefringence is their spread.", "Tensors have x along a and y in the plane of a and b, and a Born tensor is that of the atom at its site's listed position, with a row for each direction of the field. An element's sites are numbered in the structure's order.", "The listed frequencies are harmonic, at Γ and transverse, with each degenerate set given once. Stability away from Γ wasn't calculated.", "The remaining notes are on the crystal's structure and ground state.", "r²SCAN can make the volume of a compound of divalent Eu 5% too small.", "r²SCAN puts europium's filled 4f states too high, so the real gap may be much wider than r²SCAN's.", "r²SCAN+rVV10 can choose the wrong magnetic order, or give one to a crystal that really has none."], "caution": "The crystal's structure or ground state is in some doubt; see the notes after the results.", "values": {"static_permittivity": 4.6, "electronic_permittivity": 2.66, "ionic_permittivity": 1.95, "refractive_index": 1.63, "principal_refractive_indices": [1.589, 1.649, 1.654], "birefringence": 0.065, "reflectance_below_the_gap": 0.057, "electronic_polarisability_Å3_per_formula_unit": 25.1, "static_permittivity_tensor": [[3.35, 0, 0.09], [0, 5.03, 0], [0.09, 0, 5.43]], "electronic_permittivity_tensor": [[2.52, 0, 0.01], [0, 2.73, 0], [0.01, 0, 2.72]], "born_charges_e": [{"site": "Eu", "mean": 2.42, "tensor": [[1.97, 0, 0.04], [0, 2.69, 0], [-0.04, 0, 2.61]]}, {"site": "Al", "mean": 2.47, "tensor": [[1.98, -0.02, -0.02], [0.19, 2.72, -0.07], [0.05, 0.12, 2.72]]}, {"site": "Cl1", "mean": -0.87, "tensor": [[-0.98, 0.15, -0.11], [0.18, -0.86, 0.22], [-0.12, 0.23, -0.78]]}, {"site": "Cl2", "mean": -0.96, "tensor": [[-0.58, 0, 0.02], [0.02, -1.47, -0.55], [0.03, -0.53, -0.83]]}, {"site": "Cl3", "mean": -0.95, "tensor": [[-0.55, -0.05, 0.1], [-0.06, -0.62, -0.01], [0.1, -0.05, -1.69]]}, {"site": "Cl4", "mean": -0.9, "tensor": [[-0.86, 0.2, -0.02], [0.14, -1.12, -0.31], [-0.04, -0.32, -0.72]]}], "infrared_active_frequencies_cm-1": [57, 58, 62, 76, 82, 87, 89, 99, 107, 109, 112, 114, 133, 144, 158, 164, 166, 175, 183, 190, 204, 205, 348, 353, 470, 477, 483, 496, 505, 532], "permittivity_that_each_adds": [0.04, 0.09, 0.02, 0.17, 0.41, 0.03, 0.06, 0.01, 0.06, 0.14, 0.06, 0.02, 0.04, 0.04, 0.06, 0.05, 0.02, 0.01, 0.07, 0.01, 0.05, 0.06, 0.0, 0.0, 0.07, 0.04, 0.13, 0.11, 0.06, 0.01], "other_optical_frequencies_cm-1": [34, 34, 45, 63, 63, 76, 77, 81, 82, 90, 93, 98, 106, 119, 125, 128, 131, 156, 161, 178, 179, 187, 188, 209, 213, 349, 353, 468, 469, 481, 490, 502, 513], "highest_polar_longitudinal_frequency_cm-1": 544}, "structure": {"cell": {"a": 6.687, "b": 6.927, "c": 12.783, "beta": 92.29}, "sites": [["Eu", "2e", 0, 0.1696, 0.25], ["Al", "4g", 0.1807, 0.2559, 0.9137], ["Cl", "4g", 0.1242, 0.1697, 0.6185], ["Cl", "4g", 0.2645, 0.4924, 0.3278], ["Cl", "4g", 0.2329, 0.327, 0.076], ["Cl", "4g", 0.351, 0.0086, 0.8676]], "relaxed_in": "r²SCAN+rVV10", "starting_structure": "a calculated one from the Materials Project"}, "ground_state": {"method": "r²SCAN+rVV10", "program": "dft", "energy_above_hull_meV_per_atom": 0, "magnetic_order": "ferromagnetic", "kind_of_order_is_decided_in_this_method": false}, "notes_on_the_results": {"notes": ["Light that passes straight through the layers has indices of 1.648 and 1.654, which differ by 0.005.", "For a field straight across the layers the static permittivity is 3.36. Of the 1.95 that the ions add to the mean permittivity, 0.41 comes from the vibration at 82 cm⁻¹ (kinetic energy 50% Eu and 46% Cl) and 0.17 from that at 76 cm⁻¹ (83% Cl and 15% Eu). The polar vibrations' mean frequency, weighted by what each adds and taken over inverse squares, is 105 cm⁻¹. That leaves out those under 58 cm⁻¹, which together add only 0.04.", "The lowest optical vibration's kinetic energy is 61% Cl and 33% Eu, and the highest one's 67% Al and 33% Cl.", "The structure's symmetry forbids piezoelectricity.", "For comparison, the crystal was relaxed again and calculated wholly in PBEsol, with a U of 8.8 eV on Eu, without dispersion forces. Its volume there is 11.8% larger. Its gap on the k-mesh is then 5.14 eV. That gives a mean electronic permittivity of 2.58 and a static one of 4.58, with the lowest vibration at 25 cm⁻¹. That relaxation, and any run in PBEsol with phonons or Berry phases, count in this record's times, but not in its values.", "The remaining notes are on the crystal's structure and ground state.", "The magnetic order is undecided, since the lowest states are too close to rank with confidence.", "The gap depends on the order: in r²SCAN+rVV10 and on the same k-points, another state, with opposed spins and no net moment, has a gap that is 0.10 eV wider."]}, "run_times": {"this_property": ["r²SCAN+rVV10 finite-difference Γ-point phonons with their ground state (22 atoms, 36 k-points, spin-polarised): 12 min on 16 vCPUs (Intel Xeon).", "r²SCAN+rVV10 single point with Berry-phase polarisation, 34 runs (22 atoms, 75 k-points, spin-polarised): 17 s to 2.3 min each on 16 vCPUs, summing to 29 min.", "HSE06 single point (22 atoms, 8 k-points, spin-polarised): 41 s on 16 vCPUs (AMD EPYC).", "HSE06 DFPT permittivity and Born charges with their ground state (22 atoms, 8 k-points, further k-points of its own for the field's response, spin-polarised): 6.8 min on 32 vCPUs (Intel Xeon).", "PBEsol+U single point (22 atoms, 18 k-points, spin-polarised): 22 s on 4 vCPUs (AMD EPYC).", "PBEsol+U relaxation, 3 runs (22 atoms, spin-polarised): from 12 s (18 k-points, 2 steps) to 30 s (18 k-points, 10 steps) on 16 vCPUs (AMD EPYC), summing to 71 s.", "PBEsol+U single point with band energies, 2 runs (22 atoms, 60 k-points, spin-polarised): 29 s (bands at 36 k-points) and 38 s (bands at 66 k-points) on 16 vCPUs (AMD EPYC).", "PBEsol+U DFPT Γ-point phonons, permittivity and Born charges with their ground state (22 atoms, 18 k-points, further k-points of its own for the field's response, spin-polarised): 2.0 min on 16 vCPUs (AMD EPYC).", "Together these used 16 vCPU-hours."]}}